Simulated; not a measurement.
{"formula": "Cu2AuSiSe4", "space_group": "I-42m", "property": "optical response and colour of a metal", "method": {"name": "r²SCAN", "program": "dft", "known_error": "In our tests on 21 metals, its reflectance near 633 nm missed the measured one by 4 percentage points in the median, but by 19 to 28 in copper, TiN and AuAl₂, and in an earlier test by 38 in VN."}, "notes": ["The spectrum is that of independent particles, without local fields or spin–orbit coupling. The free electrons' damping isn't calculated, but taken as 0.1 eV. The transitions between bands are smeared by 0.1 eV, and their lifetimes, which would smooth peaks and dips, are left out.", "A reflectance is a flat surface's at normal incidence, and the colour is that of its mirror reflection in daylight. They and ε are means over polarisations. The film is free-standing and has that mean ε, and the sunlight is AM1.5G. The sphere is far smaller than the wavelength, and a value for a range is a mean over photon energy.", "r²SCAN puts the filled d bands of Cu too high, so any transitions from them begin too low, in a true metal by some tenths of an eV.", "The lowest plasmon is taken as the first energy at which ε₁ rises through zero with an ε₂ under 2, or under 5 if that zero is sharp. The strongest peak of energy loss can lie far higher. Over 8 eV ε₁ often grazes zero, so the plasmon can be many eV wide, and another zero could have counted. Its energy hasn't been tested against measurement."], "values": {"unscreened_plasma_energy_of_free_electrons_eV": 2.41, "least_unscreened_plasma_energy_over_polarisations_eV": 2.19, "polarisation_of_plasmon_and_onset": "across c", "lowest_plasmon_eV": 16.02, "interband_onset_eV": null, "reflectance_percent": {"450 nm": 25, "550 nm": 27, "633 nm": 19, "650 nm": 18}, "permittivity_at_633_nm": {"ε1": 6.5, "ε2": 0.8}, "interband_ε2": {"0.5 eV": 17, "0.75 eV": 11, "1 eV": 6.2, "1.25 eV": 3.1, "1.5 eV": 1.5, "2 eV": 0.79, "3 eV": 3.7, "5 eV": 7.2}, "colour_CIELAB": {"L*": 57, "a*": -9, "b*": -1, "C*": 9}, "sunlight_absorbed_by_an_opaque_piece_percent": 70, "daylight_through_a_10_nm_film_percent": 68, "width_of_hyperbolic_range_eV": 0.0, "absorption_of_a_small_sphere_in_water_um2_per_um3": {"400 to 700 nm": 6.1, "700 to 1350 nm": 13}, "mean_interband_ε2_from_800_to_2500_nm": 7.3}, "structure": {"cell": {"a": 5.702, "c": 10.682}, "sites": [["Cu", "4d", 0, 0.5, 0.25], ["Au", "2a", 0, 0, 0], ["Si", "2b", 0, 0, 0.5], ["Se", "8i", 0.2287, 0.2287, 0.3709]], "relaxed_in": "r²SCAN", "starting_structure": "a calculated one from the Alexandria database"}, "ground_state": {"method": "r²SCAN", "program": "dft", "energy_above_hull_meV_per_atom": 57, "magnetic_order": "none"}, "notes_on_the_results": {"notes": ["The free electrons' plasma energy is 2.41 eV (2.5 across c and 2.2 along c). The plasmon is given for light polarised across c, where the crystal conducts best. That polarisation's ε₁ first rises through zero at 1.31 eV, but with an ε₂ of 3.0 that is too damped to count as a plasmon. With such a loss a zero counts only if its width is under a fifth of its energy, and this one's width is 0.49 eV. The lowest zero that is sharp, or has little loss, is the plasmon at 16.02 eV.", "Up to 8 eV, the mean ε₂ of the transitions between bands has local peaks of 5.0 at 2.6 eV, 10 at 4.2 eV and 8.0 at 7.3 eV. For light polarised across c, the ε₂ of the transitions between bands is already over 1 at 0.3 eV, the lowest energy that is looked at, so no onset is given. But it falls under 1 higher up. Counting only energies below 5 eV, it stays there longest from 1.62 eV, and that stretch ends at 2.03 eV. A clear window, in which it stays under 1 just above the plasmon, is looked for only where the plasmon lies under 5 eV.", "At 633 nm, depending on the polarisation, it reflects 21% across c and 17% along c, a contrast of 4 points.", "Between 0.5 and 5 eV, a small sphere of it in water absorbs with its most prominent peak at 1.19 eV, where its cross-section for each volume is 26 μm² per μm³ and ε is −2.0 + 3.3i for the polarisation that absorbs most. By 5 eV that cross-section has risen further, to 47. The sphere's plasmon needs ε₁ near −3.5 and a small ε₂."]}, "run_times": {"this_property": ["r²SCAN single point with independent-particle optics (8 atoms, 392 k-points, 196-point k-mesh for the optics, 113 bands, k·p interpolation between the k-points): 67 s on 4 vCPUs (AMD EPYC)."]}}